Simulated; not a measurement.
{"series": "Ir on Ga's site in different crystals, at a charge of 0, as a scatterer of heat", "what_changes": "the host, in order of its own conductivity", "about": "These values are gathered from the members' own records, and the series may have further members that aren't given here. A pair of members is compared in the methods that have both. The methods disagree on it if two put it in opposite orders, each by more than any stated margin, and it's otherwise too close to tell if one is within that margin. Signs are counted likewise. A percentage is null where the mean size is within the margin. Agreement between methods doesn't show that they're right.", "quantities": [{"quantity": "the thermal resistivity that 1e20 defects per cm³ add at 300 K, in m K/kW", "methods_and_checks": ["Each value is from VASP's force constants in that method, our T-matrix for one defect, and phono3py's Boltzmann equation, with our own sum over the three lowest branches. HSE06 and PBEsol take part of their force constants from r²SCAN, so the three aren't independent. Scattering by free carriers is left out, and for dopants that give them the measured added resistivity is typically four times r²SCAN's. For other impurities r²SCAN's is typically off by a factor of 1.6, either way. Both missed our pass mark of 1.5. Defects nearly always lower the conductivity, so the tally of signs says little here."], "members": [{"member": "β-Ga2O3", "note": "It's at 4i (0.3412, 0, 0.1853).", "r²SCAN": 6.0, "HSE06": 5.39, "PBEsol": 5.97}, {"member": "GaAs", "note": "It's rough in r²SCAN, for a reason that its own record gives.", "r²SCAN": 40.3}]}, {"quantity": "the fall in the conductivity, as a mean over directions, at 300 K with 1e20 defects per cm³, in per cent", "methods_and_checks": ["Each value is from VASP's force constants in that method, our T-matrix for one defect, and phono3py's Boltzmann equation, with our own sum over the three lowest branches. HSE06 and PBEsol take part of their force constants from r²SCAN, so the three aren't independent. Scattering by free carriers is left out, and for dopants that give them the measured added resistivity is typically four times r²SCAN's. For other impurities r²SCAN's is typically off by a factor of 1.6, either way. Both missed our pass mark of 1.5. Defects nearly always lower the conductivity, so the tally of signs says little here."], "members": [{"member": "β-Ga2O3", "note": "It's at 4i (0.3412, 0, 0.1853).", "r²SCAN": 10.2, "HSE06": 8.1, "PBEsol": 9.3}, {"member": "GaAs", "note": "It's rough in r²SCAN, for a reason that its own record gives.", "r²SCAN": 63.5}]}, {"quantity": "the guest's mean stiffness against being moved alone, as a change in per cent from that of the atom that it replaces", "methods_and_checks": ["Each value is from VASP's force constants in that method, our T-matrix for one defect, and phono3py's Boltzmann equation, with our own sum over the three lowest branches. HSE06 and PBEsol take part of their force constants from r²SCAN, so the three aren't independent. Scattering by free carriers is left out, and for dopants that give them the measured added resistivity is typically four times r²SCAN's. For other impurities r²SCAN's is typically off by a factor of 1.6, either way. Both missed our pass mark of 1.5."], "members": [{"member": "β-Ga2O3", "note": "It's at 4i (0.3412, 0, 0.1853).", "r²SCAN": 128.0, "HSE06": 147.0, "PBEsol": 156.0}, {"member": "GaAs", "note": "It's rough in r²SCAN, for a reason that its own record gives.", "r²SCAN": 65.0}]}]}